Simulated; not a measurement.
{"formula": "CeAc2NiO6", "space_group": "C2/m", "property": "magnetic ground state among collinear orders", "method": {"name": "r²SCAN+U (U = 1 eV on Ce and 2.4 eV on Ni)", "program": "dft", "known_error": "On oxides and halides with a U in our tests, it told rightly whether a magnet has a net moment or is an antiferromagnet in 158 of 184, missed measured ordered moments by 0.3 μB on average, and gave an order to 10 of 11 that really have none."}, "notes": ["The moments are spins alone, and a site's is that within a sphere whose radius is about 0.4 of its atom's shortest bond.", "A label such as O1 counts that element's sites, in the structure's order.", "The values with spin–orbit coupling rest on a further run, with no atom moved and the spins started along c. All the others leave it out.", "In our tests on oxides of divalent Mn or Ni, the gap in r²SCAN with a U was mostly too narrow, by up to 1.8 eV."], "caution": "Some of these results are doubtful; see the notes after them.", "values": {"magnetic_order": "antiferromagnetic", "kind_of_order_is_decided_in_this_method": true, "net_moment_μB_per_formula_unit": 0.0, "site_moments_μB": {"Ni": [1.69, -1.69], "O1": [0.03, -0.03], "O2": [0.03, -0.03]}, "with_spin_orbit": {"sizes_of_spin_moments_μB": {"Ni": 1.69}}, "without_it_on_the_same_k_points": {"sizes_of_spin_moments_μB": {"Ni": 1.69}}, "list_of_orders": [{"order": "the ground state's order (spins opposed in none of the Ni–Ni pairs at 5.83 Å, all at 5.87 Å, none at 5.99 Å and all at 6.03 Å)", "energy_meV_per_magnetic_atom": -0.6}, {"order": "spins opposed in all of the Ni–Ni pairs at 5.83 Å, half at 5.87 Å, all at 5.99 Å and half at 6.03 Å", "energy_meV_per_magnetic_atom": -0.1}, {"order": "parallel spins", "energy_meV_per_magnetic_atom": 0}, {"order": "spins opposed in none of the Ni–Ni pairs at 5.83 Å, all at 5.87 Å, all at 5.99 Å and none at 6.03 Å", "energy_meV_per_magnetic_atom": 1.1}]}, "structure": {"cell": {"a": 10.181, "b": 5.833, "c": 5.994, "beta": 123.82}, "sites": [["Ce", "2a", 0, 0, 0], ["Ni", "2d", 0, 0.5, 0.5], ["Ac", "4i", 0.2435, 0, 0.7257], ["O", "4i", 0.2555, 0, 0.1539], ["O", "8j", 0.0594, 0.2544, 0.3204]], "relaxed_in": "r²SCAN+U (U = 1 eV on Ce and 2.4 eV on Ni)", "starting_structure": "a calculated one from the Alexandria database"}, "ground_state": {"method": "r²SCAN+U", "program": "dft", "energy_above_hull_meV_per_atom": 92}, "notes_on_the_results": {"notes": ["By their coarse meshes of k-points, the list's energies can be several meV off.", "Spins are parallel out to 5.83 Å, and opposed in all of the Ni–Ni pairs at 5.87 Å and in none at 5.99 Å. The spins form alternating (100) layers, 4.2 Å apart.", "This is the lowest state found from seven collinear starts. The list's distances and energies, per Ni, are from rougher runs with fewer k-points, on the structure relaxed from parallel spins. With the full k-points, and relaxed only where that promised a gain, this state lies 0.6 meV per Ni below parallel spins. Relaxing this order promised next to no gain, so its structure is the one to which the parallel start relaxed. The list leaves out further states, from +1.2 up."]}}